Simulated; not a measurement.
{"formula": "CeI2Br", "space_group": "P2_1/m", "property": "magnetic ground state among collinear orders", "method": {"name": "r²SCAN+U (U = 1 eV on Ce)", "program": "dft", "known_error": "On oxides and halides of Ce and uranium we have tested it on only two measured magnets, which are too few to give its error."}, "notes": ["The moments are spins alone, and a site's is that within a sphere whose radius is about 0.4 of its atom's shortest bond.", "The values with spin–orbit coupling rest on a further run, with no atom moved and the spins started along c. All the others leave it out. A small change in Ce's spin doesn't show that the coupling matters little.", "In our tests on UO₂, CeO₂ and CeF₃, the gap in r²SCAN+U was about 1 to 3 eV too narrow (against the measured gaps in Chen and Kaltsoyannis, J. Phys. Chem. C 126, 11426, 2022; Lukens et al., Chemical Science, 2023; and Itoh et al., Journal of Luminescence, 2009).", "With spin–orbit coupling a gap in r²SCAN+U is usually too narrow, so it needn't be nearer the real one than the gap without."], "caution": "Some of these results are doubtful; see the notes after them.", "structure": {"cell": {"a": 8.368, "b": 4.51, "c": 8.722, "beta": 115.56}, "sites": [["Ce", "2e", 0.159, 0.25, 0.3332], ["I", "2e", 0.1236, 0.25, 0.9027], ["I", "2e", 0.5783, 0.25, 0.7072], ["Br", "2e", 0.82, 0.25, 0.4223]], "relaxed_in": "r²SCAN+U (U = 1 eV on Ce)", "starting_structure": "a calculated one from the Open Quantum Materials Database"}, "values": {"magnetic_order": "ferromagnetic", "kind_of_order_is_decided_in_this_method": false, "net_moment_μB_per_formula_unit": 1.0, "magnetisation_T": 0.078, "site_moments_μB": {"Ce": 1.01}, "with_spin_orbit": {"sizes_of_spin_moments_μB": {"Ce": 1.0}, "net_spin_moment_μB_per_formula_unit": 0.99}, "without_it_on_the_same_k_points": {"sizes_of_spin_moments_μB": {"Ce": 1.01}, "net_spin_moment_μB_per_formula_unit": 1.0}, "list_of_orders": [{"order": "spins opposed in all of the Ce–Ce pairs at 4.51 Å, half at 5.23 Å, half at 5.64 Å and half at 5.71 Å", "energy_meV_per_magnetic_atom": -0.2}, {"order": "spins opposed in none of the Ce–Ce pairs at 4.51 Å, none at 5.23 Å, all at 5.64 Å and none at 5.71 Å", "energy_meV_per_magnetic_atom": 0.0}, {"order": "spins opposed in none of the Ce–Ce pairs at 4.51 Å, none at 5.23 Å, none at 5.64 Å and all at 5.71 Å", "energy_meV_per_magnetic_atom": 0.0}, {"order": "parallel spins", "energy_meV_per_magnetic_atom": 0}]}, "ground_state": {"method": "r²SCAN+U", "program": "dft", "energy_above_hull_meV_per_atom": 15}, "notes_on_the_results": {"notes": ["By their coarse meshes of k-points, the list's energies can be several meV off.", "The lowest orders that were compared lie within 1 meV per magnetic atom of each other, so in this method the crystal would order only below about 10 K, if at all, unless other pairs of spins couple more strongly.", "The magnetic order is undecided, since the lowest states are too close to rank with confidence. One of them has opposed spins and no net moment, and the values are for another.", "No state is clearly lower than this one, of those found from ten collinear starts. The list's distances and energies, per Ce, are from rougher runs with fewer k-points, on the structure relaxed from parallel spins. With the full k-points, and relaxed only where that promised a gain, the best other state lies 0.2 meV per Ce lower. That is so slight that parallel spins are shown by convention. The list leaves out further states, from 0.0 up.", "The electrons with a U may settle in several states, and this is the lowest that a search found in this cell. The orbitals with a U have less symmetry than the starting structure, and the atoms were free to follow. The moment on Ce is the spin alone, without the orbital moment, which opposes the spin and is usually larger. A run that starts from free atoms' orbitals, with high parallel spins, ends instead in another insulating state. That lies 36 meV per atom above the lowest state that a search of the orbitals finds, with both on a starting guess that a learned potential had relaxed and DFT hadn't."]}}